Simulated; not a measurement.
{"material": "A free film of polar orthorhombic (Pca2₁) ZrO2 with (100) faces, 6 layers of cations thick, in a 1×2 cell, at its crystal's own lattice, bare, doped with 1 × (1 Nb for Zr and 1 N for O) in the cell", "series": ["A free film of polar orthorhombic (Pca2₁) ZrO2 with (100) faces, 6 layers of cations thick, in a 1×2 cell, at its crystal's own lattice, bare, doped with 1 × (a dopant's neutral group) in the cell. What changes is the dopant.", "A free film of ZrO2, 6 layers of cations thick, with 4 in each, at its crystal's own lattice, doped with 1 × (1 Nb for Zr and 1 N for O) in the cell. What changes is the phase and its face.", "A free film of a compound in the phase polar orthorhombic (Pca2₁) with (100) faces, 6 layers of cations thick, in a 1×2 cell, at its crystal's own lattice, bare, doped with 1 × (1 Nb for the host's cation and 1 N for O) in the cell. What changes is the compound."], "method": "Plane-wave PAW DFT in VASP 6.6.1, with static nuclei and a 600 eV cutoff, on a neutral periodic film of Zr23NbO47N with 14 Å of vacuum and a dipole correction. It was cut from the crystal's r²SCAN+rVV10 structure (indexed on a cell of 5.273, 5.062 and 5.085 Å at 90.0°, 90.0° and 90.0°), with a face of 5.062 × 10.169 Å at 90.0°. Energies are on a 2×1 k-mesh that is shifted off Γ. Levels are on a 2×1 one with Γ, which can miss a band's edge, and so are HSE06's energies, as differences from r²SCAN+rVV10's. One-shot HSE06 is HSE06's energy and levels on r²SCAN+rVV10's orbitals, without self-consistency. There is no vibrational energy, substrate or electrode. The cell has 24 cation sites, 4 in each layer, so the dopants aren't dilute. At each depth the learned potential PET-MAD, with an electrostatic term of ours, searched their sites and surroundings, from the undoped film's r²SCAN+rVV10 structure. The dopants stay in the named layers of cations, or for an anion beside them, and anything that only balances their charge may lie about a layer further. The middle is only 2 layers under a face's, so it isn't the bulk. It is both central layers, which dopants may share, so the sign of the vacuum's step there can depend on which the search took. r²SCAN+rVV10 relaxed the lowest few, with every atom free and steps from PET-MAD, and the other functionals' values are single points on the lowest that keeps the phase, or failing that the lowest. For the solution energy the undoped film takes up 1 cation of monoclinic NbON and gives off 1 cation of monoclinic ZrO2. By our own mark, a doped film keeps its phase if the bonds of the half of its cations that lie furthest from the dopants are, as vectors, within 0.16 Å of the undoped film's on average.", "known_errors": ["r²SCAN+rVV10's segregation energies, against 4 estimated from annealed surfaces (Y in ZrO2 and Al2O3, Ca in MgO and Mg in Al2O3): 143% off on average (our mark is 50%), and 3 are too large in size; 4 of 4 have the right sign. This missed our marks. Their trends across dopants, and the solution energies, are unchecked.", "The crystals' ionisation energies in HSE06, one-shot or self-consistent, against 9 from photoemission on oxides and GaN: 7% off on average (our mark is 10%), and 3 are too large in size; the changes between them are 71% off (mark 50%), and 24 of 27 go the right way. This missed our marks.", "A search with twice the effort, from another seed, found a lower form, by over 0.05 eV a cell, in 3 of 35 of the dopants' depths that keep their phase. The largest gain was 1.05 eV a cell, or 70% of their mean solution energy.", "In PBEsol, Quantum ESPRESSO's energies for each area differ from VASP's by 1.1% on average, in 82 of our bare films.", "On average over the 319 of our bare ZrO2 films that had both, one-shot HSE06 differs from self-consistent HSE06 by 0.2% in the energy for each area, +0.05 eV (+0.6%) in the ionisation energy and +0.12 eV (+2.4%) in the gap.", "A dopant's own empty level may be further off. One-shot gaps are wider than self-consistent ones by 10% in TiO2, 32% in CeO2, and within 5% of them in our other compounds that had both.", "A doped film often has several nearly tied forms, and which is lowest can change the vacuum's step by 1 eV, or as much as its whole size."], "doubts": ["Some of these results are doubtful; see the notes after them."], "thickness_at_the_crystal's_density_nm": 1.58, "segregation_energy_eV_per_Nb": {"about": "The film's energy with the dopants there, over that with them in its middle.", "in the top layer": {"r²SCAN+rVV10": -0.699, "r²SCAN": -0.686, "PBEsol": -0.668, "LDA": -0.708, "one-shot HSE06": -0.701, "methods_agree_on_the_sign": "yes"}, "in the second layer": {"r²SCAN+rVV10": -0.164, "r²SCAN": -0.153, "PBEsol": -0.136, "LDA": -0.156, "one-shot HSE06": -0.135, "methods_agree_on_the_sign": "yes"}}, "about_the_edges": "Against the vacuum beside each face. The film's own edges are its last filled and first empty levels, wherever in the film they lie.", "the_undoped_film's_own_edges_eV": {"r²SCAN+rVV10": {"top": {"ionisation_energy": 7.57, "electron_affinity": 3.57}, "bottom": {"ionisation_energy": 7.57, "electron_affinity": 3.57}, "gap": 4.01}, "one-shot HSE06": {"top": {"ionisation_energy": 8.34, "electron_affinity": 3.12}, "bottom": {"ionisation_energy": 8.34, "electron_affinity": 3.12}, "gap": 5.21}}, "about_the_sites": "Coordinations are Hoppe's effective ones, with their weighted bond lengths, and charges are Bader's.", "with_the_dopants": {"in the top layer": {"search": "PET-MAD relaxed 574 starts, of which 73 left the phase, and r²SCAN+rVV10 relaxed 3. Of PET-MAD's starts, 2 came from the forms that like dopants or hosts take. The others ended +0.09 and +0.17 eV from this one.", "r²SCAN+rVV10_change_in_the_bonds_far_from_them_A": 0.01, "that_change_in_each_layer_from_the_top_A": [0.11, 0.08, 0.03, 0.01, 0.01, 0.01], "solution_energy_eV_per_Nb": {"r²SCAN+rVV10": -0.168, "r²SCAN": -0.2, "PBEsol": -0.102, "LDA": -0.047, "one-shot HSE06": -0.192, "methods_agree_on_the_sign": "yes"}, "change_from_the_undoped_film_in_the_top's_vacuum_over_the_bottom's_eV": {"r²SCAN+rVV10": -0.21, "r²SCAN": -0.21, "PBEsol": -0.19, "LDA": -0.2}, "the_film's_own_edges_eV": {"r²SCAN+rVV10": {"top": {"ionisation_energy": 7.33, "electron_affinity": 3.79}, "bottom": {"ionisation_energy": 7.54, "electron_affinity": 4.0}, "gap": 3.54}, "one-shot HSE06": {"top": {"ionisation_energy": 7.93, "electron_affinity": 3.36}, "bottom": {"ionisation_energy": 8.13, "electron_affinity": 3.57}, "gap": 4.57}}, "r²SCAN+rVV10_sites": [{"what": "Nb", "depth_under_the_top_layer_A": -0.02, "coordination": 4.0, "bond_A": 1.905, "bader_charge_e": 2.62}, {"what": "N", "depth_under_the_top_layer_A": 1.04, "distances_to_those_before_A": [1.9], "as": "1 N on 4 cations at 2.18 Å, -1.59 e"}]}, "in the second layer": {"search": "PET-MAD relaxed 573 starts, of which 145 left the phase, and r²SCAN+rVV10 relaxed 4. Of PET-MAD's starts, 1 came from the forms that like dopants or hosts take. The others ended +0.02, +0.05 (out of the phase) and +0.21 eV from this one.", "r²SCAN+rVV10_change_in_the_bonds_far_from_them_A": 0.02, "that_change_in_each_layer_from_the_top_A": [0.12, 0.14, 0.06, 0.02, 0.01, 0.01], "solution_energy_eV_per_Nb": {"r²SCAN+rVV10": 0.366, "r²SCAN": 0.334, "PBEsol": 0.43, "LDA": 0.504, "one-shot HSE06": 0.374, "methods_agree_on_the_sign": "yes"}, "change_from_the_undoped_film_in_the_top's_vacuum_over_the_bottom's_eV": {"r²SCAN+rVV10": -0.15, "r²SCAN": -0.15, "PBEsol": -0.14, "LDA": -0.14}, "the_film's_own_edges_eV": {"r²SCAN+rVV10": {"top": {"ionisation_energy": 7.43, "electron_affinity": 3.81}, "bottom": {"ionisation_energy": 7.58, "electron_affinity": 3.96}, "gap": 3.63}, "one-shot HSE06": {"top": {"ionisation_energy": 8.11, "electron_affinity": 3.3}, "bottom": {"ionisation_energy": 8.26, "electron_affinity": 3.45}, "gap": 4.81}}, "r²SCAN+rVV10_sites": [{"what": "Nb", "depth_under_the_top_layer_A": 2.62, "coordination": 4.2, "bond_A": 1.933, "bader_charge_e": 2.7}, {"what": "N", "depth_under_the_top_layer_A": 3.77, "distances_to_those_before_A": [1.88], "as": "1 N on 4 cations at 2.18 Å, -1.54 e"}]}, "in the middle": {"search": "PET-MAD relaxed 574 starts, of which 211 left the phase, and r²SCAN+rVV10 relaxed 6. Of PET-MAD's starts, 2 came from the forms that like dopants or hosts take. The others ended -0.29 (out of the phase), -0.15 (out of the phase), -0.15 (out of the phase), -0.09 (out of the phase) and +0.05 eV from this one.", "r²SCAN+rVV10_change_in_the_bonds_far_from_them_A": 0.02, "that_change_in_each_layer_from_the_top_A": [0.05, 0.09, 0.11, 0.04, 0.01, 0.0], "solution_energy_eV_per_Nb": {"r²SCAN+rVV10": 0.531, "r²SCAN": 0.486, "PBEsol": 0.566, "LDA": 0.66, "one-shot HSE06": 0.509, "methods_agree_on_the_sign": "yes"}, "change_from_the_undoped_film_in_the_top's_vacuum_over_the_bottom's_eV": {"r²SCAN+rVV10": -0.08, "r²SCAN": -0.08, "PBEsol": -0.07, "LDA": -0.07}, "the_film's_own_edges_eV": {"r²SCAN+rVV10": {"top": {"ionisation_energy": 7.51, "electron_affinity": 4.05}, "bottom": {"ionisation_energy": 7.58, "electron_affinity": 4.12}, "gap": 3.46}, "one-shot HSE06": {"top": {"ionisation_energy": 8.18, "electron_affinity": 3.54}, "bottom": {"ionisation_energy": 8.25, "electron_affinity": 3.61}, "gap": 4.64}}, "r²SCAN+rVV10_sites": [{"what": "Nb", "depth_under_the_top_layer_A": 5.59, "coordination": 5.2, "bond_A": 1.996, "bader_charge_e": 2.73}, {"what": "N", "depth_under_the_top_layer_A": 6.4, "distances_to_those_before_A": [1.92], "as": "1 N on 4 cations at 2.18 Å, -1.56 e"}]}}, "r²SCAN+rVV10_structure_with_the_dopants_in_the_top_layer": {"cell_A": [[5.062, 0.0, 0.0], [0.0, 10.169, 0.0], [0.0, 0.0, 29.3]], "fractional_positions": {"O": "0.4923 0.4857 0.7619; 0.4919 0.0137 0.7592; 0.0089 0.7607 0.7561; 0.0228 0.2459 0.7541; 0.9576 0.5257 0.7014; 0.9824 0.0259 0.6979; 0.4919 0.7420 0.6958; 0.4793 0.4966 0.6734; 0.4987 0.9869 0.6715; 0.9581 0.7837 0.6640; 0.9424 0.2888 0.6614; 0.0592 0.5418 0.6108; 0.0575 0.0430 0.6089; 0.5263 0.7475 0.5990; 0.5303 0.2471 0.5953; 0.5329 0.4975 0.5846; 0.5268 0.9982 0.5829; 0.0537 0.7921 0.5714; 0.0590 0.2940 0.5707; 0.9416 0.5441 0.5198; 0.9393 0.0430 0.5188; 0.4669 0.7474 0.5066; 0.4686 0.2479 0.5049; 0.4688 0.4975 0.4941; 0.4677 0.9977 0.4932; 0.9391 0.7936 0.4804; 0.9419 0.2926 0.4804; 0.0544 0.5415 0.4287; 0.0542 0.0410 0.4280; 0.5277 0.7472 0.4163; 0.5291 0.2475 0.4154; 0.5265 0.4968 0.4020; 0.5260 0.9969 0.4016; 0.0529 0.7887 0.3904; 0.0537 0.2890 0.3903; 0.9561 0.5317 0.3366; 0.9565 0.0312 0.3362; 0.4788 0.7466 0.3274; 0.4794 0.2466 0.3270; 0.4804 0.4955 0.3074; 0.4807 0.9956 0.3071; 0.9604 0.7750 0.3000; 0.9614 0.2747 0.3000; 0.0005 0.5075 0.2437; 0.0008 0.0075 0.2434; 0.4912 0.7435 0.2383; 0.4920 0.2440 0.2381", "Zr": "0.2611 0.6148 0.7305; 0.7557 0.8749 0.7233; 0.7366 0.3698 0.7230; 0.7402 0.6207 0.6413; 0.7312 0.1240 0.6395; 0.2653 0.3693 0.6317; 0.2566 0.8760 0.6307; 0.2638 0.6206 0.5511; 0.2619 0.1224 0.5489; 0.7345 0.8720 0.5401; 0.7357 0.3718 0.5399; 0.7356 0.6220 0.4598; 0.7351 0.1219 0.4589; 0.2617 0.8710 0.4496; 0.2641 0.3712 0.4496; 0.2593 0.6224 0.3684; 0.2592 0.1226 0.3679; 0.7381 0.8712 0.3593; 0.7378 0.3711 0.3592; 0.7409 0.6251 0.2751; 0.7412 0.1252 0.2749; 0.2545 0.8698 0.2701; 0.2553 0.3697 0.2701", "Nb": "0.2624 0.1237 0.7265", "N": "0.4680 0.2400 0.6904"}}, "notes_on_the_results": {"doubts": ["The film with the dopants in the middle is only metastable. Another, in which the bonds far from them change by 0.30 Å, lies 0.29 eV a cell lower in r²SCAN+rVV10. No barrier towards the lower film was calculated, so this one may only rest on a shoulder on the way there.", "The undoped film may have such a lower form too, whether or not its own record has found one, so this doesn't show that the dopants cause it."]}, "run_times": ["a crystal's r²SCAN+rVV10 relaxation in VASP, with steps from PET-MAD, 10 runs (12 to 24 atoms): 274 to 1,537 s each on 16 vCPUs (AMD EPYC, Intel Xeon).", "a search of the faces with the learned potential PET-MAD, 4 runs (36 to 72 atoms): 157 to 364 s each on 16 vCPUs (AMD EPYC, Intel Xeon).", "a film's r²SCAN+rVV10 relaxation in VASP, with steps from PET-MAD, 18 runs (36 to 72 atoms): 657 to 2,333 s each on 16 vCPUs (AMD EPYC, Intel Xeon).", "a crystal's r²SCAN+rVV10 relaxation in VASP, with steps from PET-MAD, 3 runs (12 atoms): 330 to 574 s each on 8 vCPUs (AMD EPYC, Intel Xeon).", "a search of the dopants' sites with the learned potential PET-MAD, 12 runs (72 atoms): 196 to 496 s each on 32 vCPUs (AMD EPYC, Intel Xeon).", "a search of the dopants' sites with the learned potential PET-MAD, 3 runs (72 atoms): 23 to 102 s each on 8 vCPUs (AMD EPYC, Intel Xeon).", "a film's single points in VASP, in r²SCAN+rVV10, r²SCAN, PBEsol and the LDA, with Bader's charges by critic2, 4 runs (72 atoms): 1,778 to 1,999 s each on 16 vCPUs (AMD EPYC, Intel Xeon).", "a film's one-shot HSE06 single point in VASP, after one in r²SCAN+rVV10, 4 runs (72 atoms): 1,164 to 2,038 s each on 16 vCPUs (AMD EPYC, Intel Xeon).", "a crystal's single points in VASP, in r²SCAN+rVV10, r²SCAN, PBEsol and the LDA, with Bader's charges by critic2, 2 runs (12 to 24 atoms): 319 to 497 s each on 8 vCPUs (AMD EPYC).", "a crystal's one-shot HSE06 single point in VASP, after one in r²SCAN+rVV10 (24 atoms): 267 s on 16 vCPUs (AMD EPYC).", "a crystal's one-shot HSE06 single point in VASP, after one in r²SCAN+rVV10, 2 runs (12 atoms): 162 to 197 s each on 8 vCPUs (AMD EPYC).", "a crystal's single points in VASP, in r²SCAN+rVV10, r²SCAN, PBEsol and the LDA, with Bader's charges by critic2 (12 atoms): 179 s on 16 vCPUs (AMD EPYC)."]}